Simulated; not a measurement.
{"formula": "Ti6FeCo", "space_group": "Amm2", "property": "plasma frequency and Fermi velocity", "method": {"name": "r²SCAN", "program": "The DFT code and BoltzTraP2 26.3.1", "known_error": "In our tests on 28 metals, its plasma frequencies missed the measured ones by 13% in the median and were mostly too high, most of all in the magnets Fe and FeSn, at 1.7 and 2.6 times the measured."}, "notes": ["BoltzTraP2 interpolated the bands from 396 irreducible k-points. The sums over the Fermi surface are at 300 K, without spin–orbit coupling. The plasma frequency is Drude's, unscreened. All electrons are taken to have one mean free path λ, which isn't calculated. Correlations that make electrons heavier are left out.", "These are the figures of the magnetic order that is given, and can change much with that order.", "The remaining notes are on the crystal's structure and ground state.", "r²SCAN puts the magnetic metals Cr, Fe and Co too low in energy beside many of their compounds, so one that has been made can seem unstable, most of all where that element is among its competing phases.", "r²SCAN can give a metal moments that are too large, or that the real one lacks, and can choose the wrong order."], "structure": {"cell": {"a": 8.228, "b": 2.974, "c": 10.159}, "sites": [["Ti", "2a", 0, 0, 0], ["Ti", "2b", 0.5, 0, 0.1336], ["Ti", "4c", 0.1927, 0, 0.6992], ["Ti", "4c", 0.3069, 0, 0.4336], ["Fe", "2a", 0, 0, 0.3042], ["Co", "2b", 0.5, 0, 0.8318]], "relaxed_in": "r²SCAN", "starting_structure": "a calculated one from the Open Quantum Materials Database"}, "values": {"plasma_frequency_eV": 1.97, "rms_fermi_velocity_1e5_m_per_s": 1.57, "resistivity_times_mean_free_path_1e-16_ohm_m2": 22.0, "lowest_plasma_frequency_eV": 0.99, "highest_plasma_frequency_eV": 2.99, "resistivity_times_mean_free_path_along_best_axis_1e-16_ohm_m2": 10.6, "resistivity_times_mean_free_path_along_worst_axis_1e-16_ohm_m2": 63.4}, "ground_state": {"method": "r²SCAN", "program": "dft", "energy_above_hull_meV_per_atom": 90, "magnetic_order": "antiferromagnetic"}, "notes_on_the_results": {"notes": ["The plasma frequency is 2.99 eV along b, 1.33 along a and 0.99 along c, with a root mean square of 1.97. On their own k-mesh, these sums have 0.94 states per eV and atom at the Fermi level.", "The resistivity times λ is 10.6 × 10⁻¹⁶ Ω m² along b, 38.7 along a and 63.4 along c, with a harmonic mean of 22.0."]}, "run_times": {"this_property": ["r²SCAN single point with band energies, 5 runs (16 atoms, 360 k-points, spin-polarised): from 62 s (bands at 69 k-points) to 2.6 min (bands at 320 k-points) on 16 vCPUs, summing to 9.5 min.", "BoltzTraP2, band interpolation and Boltzmann transport, 3 runs (16 atoms, 30 bands): from 4 s (69 irreducible k-points) to 7 s (396 irreducible k-points) on 4 vCPUs (AMD EPYC), summing to 15 s.", "Together these used 2.6 vCPU-hours."]}}